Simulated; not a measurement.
{"what": "The least recoil energy that knocks Ge off a surface, as in sputtering and in the ion step of plasma atomic layer etching", "surface": "bare Ge(100), with buckled dimers (p(2×2)), then modified (added O: 1 in the cell, or 0.8 per nm²)", "kick": "It's given to the Ge atom, along the outward normal.", "series": "Other records change the material, its ending, the modifier, its coverage, the kicked atoms or the angle.", "method": "Born–Oppenheimer molecular dynamics in plane-wave PAW DFT, with r²SCAN in VASP, a cutoff of 400 eV and no dipole correction. It has a shifted 2×2 mesh, Gaussian smearing of 0.08 eV, whose free energy it follows, and the PAW files Ge, H and O.", "search": "The kicked atoms are given one common velocity, and the rest start still, at 0 K. Velocity Verlet moves them on VASP's forces, with no thermostat and a time step that keeps each move under about 0.1 Å. As bonds stretch, the electrons are solved again from spin-polarised starts, and a lower state is taken. A trial near the threshold then goes back to about where that state became the lower. The energy that it still gains is added to the outward motion of the kicked atoms and their ligands. A trial ends once the leading atom has turned back, or has come clear, with whatever it carries, by 2.5 Å more than the covalent radii's sum and at least 4 Å, or by 0.8 Å less once it's over the whole slab and pulled by under 0.2 eV/Å. One that does neither in 1.6 ps or 700 steps, or that nears the slab's next image, counts as not leaving. One that is clear counts as leaving if it has energy to spare. That is its kinetic energy along the normal, less the binding that remains and the numerical drift of the total energy, of which a hot molecule, or one with atoms that weren't kicked, is charged only its rise's share. The binding comes from the slab and the fragment calculated apart, each neutral and as it stands. Kicks are tried until one that takes it off and one that doesn't lie within 6%. That assumes that a stronger kick never does less, which can fail where the atom runs into others or can take them with it. Where that seemed likely, a weaker kick was tried too.", "limits": "This is one site and one direction, and counts only the first flight. What leaves is taken to be neutral, and the electrons stay in their lowest state that was found. Their total spin is free to change, which a real flight may be too quick for, and would then cost more. There are no vibrations, which would spread the threshold, and no spin–orbit coupling, which would lower it for a heavy open-shell atom. It isn't the ion energy at which sputtering begins, since an ion passes on only part of its energy, and that has to be turned outwards.", "check_against_measurements": "Three thresholds in r²SCAN were checked against electron-beam damage. A threshold's largest part is the energy to free an atom, which was checked by 24 elements' cohesive energies, without zero-point or spin–orbit terms. In r²SCAN those are a mean of 0.36 eV (6%) off, and the differences between elements 0.51 eV (25%), of which 94% have the right sign. The three thresholds meet the marks that were set beforehand, but those differences miss theirs, of 20%, so a comparison between elemental solids is rough. Ge's own cohesive energy is 3.89 eV, 0.8% over its sublimation enthalpy at 298 K (CODATA, 1989). Its bonds to other elements weren't checked.", "slab": "Ge₅₆H₁₆O, over 128 Å². The slab was cut from the bulk crystal, with 7 atomic layers and an H-capped back. The lowest 2 layers and their H are held. Of the surface before its modification: The p(2×2) buckling stands in for the real face's closely related c(4×2). The modified layer is the lowest, in r²SCAN+rVV10 in our DFT code, of those that learned potentials proposed after 4,093 trial structures. A plasma leaves a layer that is less ordered, and often thicker. Its lattice is r²SCAN+rVV10's, from our DFT code. Its free atoms were relaxed in r²SCAN in VASP, to a largest force of 0.02 eV/Å.", "threshold_in_r²SCAN": {"eV": 6.0, "between_eV": [5.932, 6.258], "found": "where the spare energy vanishes, by interpolation", "the_Ge_leaves_just_above_it_as": "GeO", "note": "After a kick of 5.932 eV, GeO comes clear, but too slowly along the normal to get away. It then still has 1.3 eV of sideways motion, and wasn't followed further, so it might bounce off, and a kick under this threshold remove it in the end."}, "the_kicked_atoms": {"about": "In r²SCAN, before the kick. Bonds are judged by distance, up to 1.25 times the covalent radii's sum, but none is counted between a compound's cations, and only one for an H on a non-metal. Bader's charges scatter by about 0.1 e between like atoms, and divide a bond between the host's own atoms unreliably.", "kicked_mass_Da": 72.6, "depth_of_the_Ge_under_the_highest_atom_Å": 0.07, "bonds_to_the_rest_Å": {"Ge–Ge": [2.59, 2.59], "Ge–O": [1.86]}, "Bader_charges_e": {"the_kicked_Ge": 0.64, "mean_of_the_atoms_that_hold_it": {"Ge": -0.08, "O": -1.17}}, "the_slab's_gap_on_these_k_points_eV": 0.55}, "frozen_removal_energy": {"about": "The energy to take the kicked atoms far away with every atom frozen, theirs and the slab's, as single points on the r²SCAN structure. The slab and the free atoms are each neutral, and each the lowest that a few starting spins led to. The other methods start from r²SCAN's electronic states, and only rVV10 has long-range dispersion. Nothing relaxes, so it's more than a desorption energy.", "eV": {"r²SCAN": 5.76, "r²SCAN+rVV10": 5.91, "PBEsol": 5.79, "RPBE": 4.83, "HSE06": 5.91}, "the_methods": "agree that it costs energy", "spread_eV": 1.08, "spread_%_of_r²SCAN's": 18.8, "moments_in_r²SCAN_μB": {"free Ge": 2, "the slab that is left": 0.0}}, "trials_in_r²SCAN": [{"kick_eV": 5.932, "outcome": "GeO comes clear, but would fall back", "after_fs": 306, "steps_calculated": 105, "highest_rise_Å": 4.24, "kinetic_energy_along_the_normal_eV": 0.07, "binding_that_remains_eV": 0.12, "spare_eV": -0.04, "gained_by_changes_of_spin_state_eV": 0.02, "drift_of_the_total_energy_%_of_the_kick": -0.5}, {"kick_eV": 6.258, "outcome": "GeO leaves", "after_fs": 272, "steps_calculated": 94, "highest_rise_Å": 4.48, "kinetic_energy_along_the_normal_eV": 0.25, "binding_that_remains_eV": 0.11, "spare_eV": 0.14, "gained_by_changes_of_spin_state_eV": 0.02, "drift_of_the_total_energy_%_of_the_kick": -0.1}, {"kick_eV": 7.931, "outcome": "GeO leaves", "after_fs": 198, "steps_calculated": 74, "highest_rise_Å": 4.55, "kinetic_energy_along_the_normal_eV": 1.09, "binding_that_remains_eV": 0.08, "spare_eV": 0.96, "gained_by_changes_of_spin_state_eV": 0.04, "drift_of_the_total_energy_%_of_the_kick": 0.8}, {"kick_eV": 8.367, "outcome": "GeO leaves", "after_fs": 209, "steps_calculated": 78, "highest_rise_Å": 4.71, "kinetic_energy_along_the_normal_eV": 0.88, "binding_that_remains_eV": 0.1, "spare_eV": 0.78, "gained_by_changes_of_spin_state_eV": 0.04, "drift_of_the_total_energy_%_of_the_kick": 0.1}], "the_slowest_flight_that_left": {"about": "In r²SCAN, after the kick of 6.258 eV. The rise, the kinetic energy and the pull are along the normal, for the centre of mass of the kicked atoms with any ligands that hung on them, less any that have broken away. Their moment is that within the PAW spheres, which hold only part of it.", "columns": ["fs", "rise_Å", "kinetic_energy_eV", "the_cell's_potential_energy_eV", "pull_back_eV_per_Å", "moment_μB"], "rows": [[14.26, 0.57, 5.49, 0.75, 2.46, 0.0], [26.61, 1.01, 4.17, 1.89, 3.32, 0.0], [43.88, 1.52, 2.49, 3.01, 2.93, 0.23], [67.88, 2.04, 1.25, 3.05, 1.59, 0.25], [94.88, 2.5, 1.01, 3.04, 0.81, 0.33], [127.88, 3.04, 1.19, 3.17, 0.67, 0.2], [163.88, 3.52, 0.61, 3.74, -4.32, 0.0], [208.88, 4.03, 0.61, 3.71, 0.86, 0.0]], "as_GeO_comes_clear": {"angle_from_the_normal_deg": 66, "kinetic_energy_of_its_sideways_motion_eV": 1.3, "kinetic_energy_of_its_rotation_and_vibration_eV": 0.21, "kinetic_energy_of_the_slab_eV": 0.28, "largest_move_of_an_atom_of_the_slab_Å": 1.41}}, "least_energy_of_a_particle_that_could_give_the_kick": {"about": "By the kinematics of one elastic head-on collision, from the r²SCAN threshold. They hold only for one direct hit from behind the atom, as by an electron that has crossed a thin foil, and aren't thresholds for a plasma's ions.", "an_ion_eV": {"He": 30.3, "Ne": 8.81, "Ar": 6.55, "Kr": 6.03, "Xe": 6.54}, "an_electron_keV": 170.0}, "tests_of_the_method": {"The frozen removal energy in r²SCAN on a Γ-centred 3×3 mesh": {"eV": 5.74, "difference_eV": -0.02, "difference_%": -0.3}}, "structure": {"about": "In Å, with atoms counted from 0.", "cell": [[11.313, 0.0, 0.0], [0.0, 11.313, 0.0], [0.0, 0.0, 23.9]], "symbols": ["Ge", "Ge", "Ge", "Ge", "Ge", "Ge", "Ge", "Ge", "Ge", "Ge", "Ge", "Ge", "Ge", "Ge", "Ge", "Ge", "H", "H", "H", "H", "H", "H", "H", "H", "H", "H", "H", "H", "H", "H", "H", "H", "Ge", "Ge", "Ge", "Ge", "Ge", "Ge", "Ge", "Ge", "Ge", "Ge", "Ge", "Ge", "Ge", "Ge", "Ge", "Ge", "Ge", "Ge", "Ge", "Ge", "Ge", "Ge", "Ge", "Ge", "Ge", "Ge", "Ge", "Ge", "Ge", "Ge", "Ge", "Ge", "Ge", "Ge", "Ge", "Ge", "Ge", "Ge", "Ge", "Ge", "O"], "positions": [[8.485, 5.657, 2.938], [0.0, 8.485, 2.938], [8.485, 0.0, 2.938], [0.0, 2.828, 2.938], [2.828, 5.657, 2.938], [5.657, 8.485, 2.938], [2.828, 0.0, 2.938], [5.657, 2.828, 2.938], [9.899, 4.243, 4.352], [1.414, 7.071, 4.352], [9.899, 9.899, 4.352], [1.414, 1.414, 4.352], [4.243, 4.243, 4.352], [7.071, 7.071, 4.352], [4.243, 9.899, 4.352], [7.071, 1.414, 4.352], [7.63, 4.815, 2.007], [9.34, 6.498, 2.007], [0.842, 9.34, 2.007], [10.472, 7.63, 2.007], [7.648, 10.459, 2.0], [9.322, 0.855, 2.0], [10.459, 1.992, 2.0], [0.855, 3.665, 2.0], [1.992, 4.802, 2.0], [3.665, 6.511, 2.0], [4.802, 7.648, 2.0], [6.511, 9.322, 2.0], [1.974, 10.472, 2.007], [3.683, 0.842, 2.007], [4.815, 1.974, 2.007], [6.498, 3.683, 2.007], [0.007, 5.65, 5.767], [2.855, 8.45, 5.766], [11.306, -0.003, 5.766], [2.784, 2.873, 5.764], [5.66, 5.664, 5.766], [8.442, 8.528, 5.775], [5.667, 11.303, 5.768], [8.52, 2.802, 5.766], [1.391, 4.266, 7.269], [4.269, 7.059, 7.238], [1.412, 9.861, 7.128], [4.219, 1.437, 7.091], [7.109, 4.245, 7.129], [9.882, 7.089, 7.111], [7.049, 9.92, 7.282], [9.911, 1.387, 7.238], [2.865, 5.654, 8.701], [5.649, 8.468, 8.724], [2.827, 0.0, 8.489], [5.657, 2.83, 8.49], [8.503, 5.69, 8.551], [11.281, 8.467, 8.551], [8.502, 0.007, 8.725], [0.001, 2.792, 8.701], [4.206, 4.086, 10.079], [7.191, 7.123, 10.126], [4.098, 9.869, 10.072], [7.1, 1.558, 10.072], [9.712, 4.106, 10.06], [1.55, 7.257, 10.06], [9.846, 9.779, 10.126], [1.569, 1.449, 10.077], [6.338, 4.96, 10.85], [8.663, 8.306, 11.904], [4.96, 0.696, 10.861], [8.005, 3.256, 11.715], [10.989, 5.981, 10.947], [2.4, 8.965, 11.715], [0.695, 10.632, 10.849], [3.263, 2.391, 11.698], [9.98, 6.992, 11.973]], "held_atoms": [0, 1, 2, 3, 4, 5, 6, 7, 8, 9, 10, 11, 12, 13, 14, 15, 16, 17, 18, 19, 20, 21, 22, 23, 24, 25, 26, 27, 28, 29, 30, 31], "kicked_atoms": [65], "direction_of_the_kick": [0, 0, 1], "moves_of_over_0.2_Å_by_the_end_of_the_trial_at_6.258_eV": {"Ge 41": [-0.1, 0.0, 0.21], "Ge 47": [0.0, 0.1, 0.21], "Ge 48": [-0.21, 0.06, 0.29], "Ge 55": [-0.06, 0.21, 0.29], "Ge 57": [0.14, 0.16, 0.08], "Ge 60": [0.16, 0.46, 0.36], "Ge 61": [-0.46, -0.16, 0.36], "Ge 62": [-0.16, -0.14, 0.08], "Ge 65": [2.96, -2.96, 4.48], "Ge 68": [-0.84, 0.84, 0.76], "O 72": [1.05, -1.06, 3.1]}}, "run_times": ["r²SCAN relaxation in VASP (73 atoms): 511 s on 32 vCPUs (AMD EPYC).", "single point in VASP (r²SCAN), 8 runs (71 to 73 atoms): 84 to 1,045 s each on 32 vCPUs (AMD EPYC, Intel Xeon).", "single points of a free atom or molecule in VASP, in several spin states (r²SCAN), 5 runs (1 to 2 atoms): 32 to 83 s each on 16 vCPUs (AMD EPYC, Intel Xeon).", "a leg of a r²SCAN trajectory in VASP, 10 runs (73 atoms): 1,109 to 4,871 s each on 32 vCPUs (AMD EPYC, Intel Xeon).", "single points in VASP (r²SCAN, r²SCAN+rVV10, PBEsol, RPBE), 2 runs (72 to 73 atoms): 161 to 196 s each on 32 vCPUs (AMD EPYC, Intel Xeon).", "single points of a free atom or molecule in VASP, in several spin states (r²SCAN, r²SCAN+rVV10, PBEsol, RPBE) (1 atoms): 58 s on 16 vCPUs (Intel Xeon).", "r²SCAN single point in VASP, with Bader's charges by critic2 (73 atoms): 91 s on 32 vCPUs (AMD EPYC).", "single points in VASP (r²SCAN, HSE06), 2 runs (72 to 73 atoms): 648 to 899 s each on 32 vCPUs (AMD EPYC, Intel Xeon).", "single points of a free atom or molecule in VASP, in several spin states (r²SCAN, HSE06) (1 atoms): 72 s on 16 vCPUs (AMD EPYC)."]}